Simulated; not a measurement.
{"film": "amorphous InGaZnO₄", "defect": "one added H", "method": "Plane-wave PAW DFT in VASP 6.6.1, with the potentials In_d, Ga_d_GW, Zn, O and H, at 450 eV, in a periodic amorphous cell of about 72 metal atoms, made self-consistent at the one k-point (¼, ¼, ¼). Each run begins with a rough one in PBEsol, which in a charged cell gives a BRMIX warning, as it starts from neutral atoms. Every run is a single point at a structure that r²SCAN relaxed in our DFT code, in a cell that a learned potential had quenched. A defect's structure is a minimum from a search about one site. It needn't be the lowest there, nor its charge the stable one. The cell has one defect for about 100 O, and a uniform background cancels any charge. Its O are matched to the perfect film's by the least movement, which also names any vacant site, and a distance from the defect is from the nearest of that site and its H. r²SCAN and LAK are meta-GGAs, and HSE06 is a screened hybrid. A quadrupole coupling, as NMR sees it, is C_Q = eQV_zz/h, where V_zz is the largest principal value in size of the electric field gradient at the nucleus, with the atoms at rest and no spin. η is that tensor's asymmetry, from 0 to 1, and near 1 the sign of C_Q means little. Q is 2.85783 for ²H, −25.58 for ¹⁷O, 772 for ¹¹⁵In, 107 for ⁷¹Ga and 122 for ⁶⁷Zn, in mb (Pyykkö, Mol. Phys. 116, 1328, 2018), the last good to 8%. The cores are frozen, so their polarisation is left out. The atoms described are any H, any hydroxyl's O, the nearest metal to any H on metal and, where electrons are trapped, the nearby metal or pair of metals whose spheres gain most s electrons in r²SCAN. Beside an H, those must also match the metals that hold the electrons in our DFT code. If that leaves no O or no metal, the most changed one is added, which is that within 4 Å whose 1s level the defect moves most, up or down. In, Ga and Zn count as bonded to O within 2.65, 2.35 and 2.5 Å, and to H within 2.45, 2.2 and 2.25, and H to O within 1.3.", "film's_making": "The film is modelled by 8 cubic, periodic and stoichiometric cells of 168 atoms, with no surface and no hydrogen of their own. A learned potential cooled each from a melt, at 10 K/ps from 1,900 to 700 K, at no pressure. r²SCAN relaxed the cells to zero pressure, though a cube keeps a shear stress of about 1 GPa, and aged them: it put a vacancy (neutral, and +2) or a proton at each O, or a hydride beside each metal atom, relaxed, undid that and relaxed again, and kept any form that was over 0.04 eV lower with no O–O or metal–metal bond. A wider search can still find lower ones. A sputtered or ALD film isn't made so, and its structure may differ.", "known_errors": "Against PySCF's r²SCAN with all electrons in 11 small molecules, the gradients at In, Ga and Zn were on average 10 to 12% too small with the usual potentials, and 2 to 4% with semicore ones, which free the next s and p shells. With either they were about 4% too small at O, and 3% too large at H. In four cells of amorphous InGaZnO₄, semicore potentials raised In's by 10%, Ga's by 9% and Zn's by 4%. No value here is corrected for that. In five defects' cells with the usual potentials, a cutoff of 600 eV or four k-points moved an element's in r²SCAN by under 1% on average. No larger cell was tried, and no second code has repeated a film.", "lab_check": "Against seven measured couplings of Zn, Ga and O in crystalline oxides and hydroxides, r²SCAN's median miss was 20%, which misses our bar of 15%, LAK's 20% and HSE06's 18%. r²SCAN's were 20 to 26% too small at three Ga, 43% at the one Zn, and up to 17% too large at three O. With semicore potentials, which we tried afterwards, its median miss was 18%. We found none at In or H, or in a film.", "series": "Quadrupole couplings: added H atoms in amorphous InGaZnO₄", "cell": {"name": "cell 6, site 166", "atoms_with_no_defect": "In24 Ga24 Zn24 O96", "side_Å": 12.75, "film's_density_g/cm³": 5.84}, "charge": "−1", "hydrogen_is": "H on metal", "atoms_within_4_Å_of_the_defect_or_described_below,_by_their_numbers_in_this_cell,_xyz_in_Å": "H 168: 0.00 0.00 0.00; In 6: 0.85 -1.22 1.15; Ga 26: -0.86 1.35 1.12; O 115: 0.56 0.81 2.29; O 159: -1.08 2.25 -0.52; O 162: 0.52 -2.47 -0.54; Zn 54: 0.00 1.70 -2.01; O 78: -2.39 0.31 1.16; O 90: 2.84 -0.36 1.13; O 121: 2.00 1.52 -1.84; Ga 33: -2.88 -1.17 0.19; O 98: -0.94 0.30 -3.11; Zn 69: -1.02 -1.64 -2.74; Zn 53: 3.29 0.58 -0.52; Ga 38: 1.69 -2.26 -1.92; O 144: -2.74 -1.23 -1.62; O 89: -0.06 -1.80 2.97; O 126: -2.08 -2.67 0.80; Zn 64: 2.40 1.53 2.35; O 136: 3.12 -1.10 -1.70; O 129: -1.28 2.95 2.05", "about_this_form": ["This form came from a search for H on metal, which usually isn't the lowest at this charge: in r²SCAN a hydroxyl beside a metal–metal bond is often lower."], "nuclei": [{"nucleus": "²H of atom 168", "is": "an H on metal", "neighbours_(and_how_many_O_each_metal_has)": "In at 1.88 Å (5 O), Ga at 1.95 Å (4 O); nearest O at 2.49 and 2.55 Å", "C_Q_MHz": {"r²SCAN": 0.034, "LAK": 0.036, "HSE06": 0.035}, "η": {"r²SCAN": 0.74, "LAK": 0.72, "HSE06": 0.77}}, {"nucleus": "¹⁷O of atom 115", "is": "the most changed O within 4 Å", "neighbours_(and_how_many_O_each_metal_has)": "Ga at 1.92 Å (4 O), Zn at 1.98 Å (5 O), In at 2.23 Å (5 O), In at 2.35 Å (5 O)", "from_the_defect_Å": 2.49, "in_the_perfect_film": "Ga at 1.85 Å (4 O), Zn at 2.05 Å (5 O), In at 2.17 Å (5 O), In at 2.42 Å (5 O)", "moved_from_there_Å": 0.21, "in_the_perfect_film_in_r²SCAN": {"C_Q_MHz": -2.81, "η": 0.63}, "C_Q_MHz": {"r²SCAN": 3.68, "LAK": 3.56, "HSE06": 3.73}, "η": {"r²SCAN": 0.8, "LAK": 0.78, "HSE06": 0.81}}, {"nucleus": "¹¹⁵In of atom 6", "is": "the nearest metal to an H on metal", "neighbours": "O at 2.12, 2.13, 2.16, 2.35 and 2.48 Å; H at 1.88 Å; nearest metal Ga at 3.08 Å", "from_the_defect_Å": 1.88, "in_the_perfect_film": "O at 2.06, 2.10, 2.15, 2.17 and 2.27 Å; nearest metal Ga at 3.03 Å", "moved_from_there_Å": 0.17, "in_the_perfect_film_in_r²SCAN": {"C_Q_MHz": -179, "η": 0.44}, "C_Q_MHz": {"r²SCAN": -121, "LAK": -119, "HSE06": -126}, "η": {"r²SCAN": 0.45, "LAK": 0.48, "HSE06": 0.46}}], "other_atoms_within_4_Å": {"columns": "the atom (and its neighbours), its distance from the defect in Å, C_Q in MHz in the perfect film in r²SCAN, the same here in r²SCAN, LAK and HSE06, and η here in r²SCAN", "rows": ["Ga 26 (4 O and 1 H, was 4 O) 1.95 9.0 11.8 11.8 12.4 0.74", "O 159 (GaZn2) 2.55 3.85 2.70 2.51 2.83 0.68", "O 162 (In2Ga, was InGaZn) 2.58 5.52 4.91 4.68 5.10 0.42", "Zn 54 (4 O) 2.63 20.3 17.5 17.9 17.9 0.79", "O 78 (InGa2) 2.67 4.98 4.49 4.19 4.69 0.77", "O 90 (InGaZn2) 3.07 2.71 2.71 2.57 2.86 0.67", "O 121 (InZn3) 3.11 2.99 3.22 3.01 3.34 0.16", "Ga 33 (4 O) 3.12 18.9 22.4 22.5 23.4 0.09", "O 98 (InZn3) 3.26 -1.27 1.23 1.14 1.30 0.14", "Zn 69 (5 O, was 4 O) 3.35 -19.7 -28.0 -28.7 -29.1 0.68", "Zn 53 (5 O) 3.39 22.9 20.1 20.5 20.2 0.11", "Ga 38 (4 O) 3.41 9.5 -15.7 -15.7 -16.3 0.90", "O 144 (InGaZn) 3.41 -3.19 3.57 3.19 3.80 0.90", "O 89 (In3) 3.47 5.23 5.33 4.98 5.56 0.33", "O 126 (InGaZn) 3.48 -3.15 3.28 3.10 3.40 0.97", "Zn 64 (5 O) 3.69 15.6 18.2 18.8 18.5 0.92", "O 136 (Ga2Zn2) 3.72 -2.81 -2.74 -2.60 -2.88 0.75", "O 129 (InGaZn2) 3.82 2.39 2.34 2.21 2.46 0.94"]}, "run_times": ["r²SCAN ground state, with core levels and field gradients, in VASP, 2 runs (168 to 169 atoms): 497 to 892 s each on 16 vCPUs (AMD EPYC, Intel Xeon).", "LAK ground state, with core levels and field gradients, in VASP (169 atoms): 1,138 s on 16 vCPUs (AMD EPYC).", "HSE06 ground state, with core levels and field gradients, in VASP (169 atoms): 4,365 s on 16 vCPUs (AMD EPYC)."]}